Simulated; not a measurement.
{"formula": "SrAl2Ge2", "space_group": "P-3m1", "property": "Seebeck coefficient against doping and temperature", "of": {"carriers": "electrons"}, "method": {"name": "Boltzmann equation at a constant relaxation time, on r²SCAN's bands with spin–orbit coupling", "program": "The DFT code and BoltzTraP2 26.3.1", "known_error": "In our tests on six undoped semimetals at 300 K, it had the wrong sign in four, and missed the measured coefficients by 9 to 177 μV/K. In later tests with the DFT code on ScAs and WSi₂, whose bands overlap by over 1 eV, it had the right signs, and missed their small coefficients by up to 7 μV/K. Our only test on a doped crystal whose bands overlap by over 0.1 eV in r²SCAN was Cu₃SbSe₄, which is really a semiconductor, and there it missed measured coefficients by up to 340 μV/K."}, "notes": ["BoltzTraP2 interpolated the bands from 647 k-points that symmetry leaves distinct, and misses further points near the edges by about 3 meV.", "Each mass is that of one parabolic band with as many electrons and the same conductivity or Seebeck coefficient. Those are of the electrons alone, and count the undoped crystal's own among them.", "The values without an axis are for grains of all orientations side by side.", "While one sign of carrier conducts, the coefficient depends on how the relaxation time changes with energy, and not on its length. The second set of values has scattering in proportion to the density of states, which in doped crystals missed measurements by more, nearly always falling short, and sometimes had the wrong sign. Among undoped semimetals it had the measured sign in CoSi, NbP, NbAs, TaAs and ScAs, but on r²SCAN's bands not in Fe₂VAl.", "Doping only moves the Fermi level in the static crystal's bands, which is crude at 10²¹ per cm³. Phonon drag and polarons are left out, and whether the crystal can be so doped or so heated isn't calculated."], "caution": "Some of these results are doubtful; see the notes after them.", "structure": {"cell": {"a": 4.226, "c": 7.472}, "sites": [["Sr", "1a", 0, 0, 0], ["Al", "2d", "1/3", "2/3", 0.3762], ["Ge", "2d", "1/3", "2/3", 0.7265]], "relaxed_in": "r²SCAN", "starting_structure": "a calculated one from the Materials Project"}, "values": {"net_doping_per_cm3": [1e+18, 1e+19, 1e+20, 1e+21], "seebeck_coefficient_microvolt_per_K": {"300 K": [-55, -58, -68, -31], "600 K": [-71, -74, -95, -60], "900 K": [-78, -81, -102, -84]}, "seebeck_coefficient_with_scattering_by_density_of_states_microvolt_per_K": {"300 K": [-21, -25, -46, -15], "600 K": [-29, -32, -52, -34], "900 K": [-42, -43, -57, -50]}, "seebeck_coefficient_by_axis_microvolt_per_K": {"a": {"300 K": [-66, -68, -73, -30], "600 K": [-89, -91, -105, -59], "900 K": [-99, -101, -117, -84]}, "c": {"300 K": [18, 15, -16, -37], "600 K": [38, 35, -5, -68], "900 K": [48, 45, 11, -86]}}, "conductivity_over_relaxation_time_1e18_per_ohm_m_s": {"300 K": [13, 13, 19, 100], "600 K": [18, 18, 23, 100], "900 K": [24, 25, 28, 100]}, "conductivity_over_relaxation_time_by_axis_1e18_per_ohm_m_s": {"a": {"300 K": [17, 18, 25, 140], "600 K": [23, 24, 30, 140], "900 K": [31, 32, 38, 140]}, "c": {"300 K": [5.4, 5.3, 5.4, 23], "600 K": [7.4, 7.4, 7.1, 23], "900 K": [10, 10, 9.8, 23]}}, "undoped_seebeck_coefficient_microvolt_per_K": {"300 K": -55, "600 K": -71, "900 K": -78}, "undoped_seebeck_coefficient_with_scattering_by_density_of_states_microvolt_per_K": {"300 K": -20, "600 K": -29, "900 K": -41}, "undoped_seebeck_coefficient_by_axis_microvolt_per_K": {"a": {"300 K": -66, "600 K": -88, "900 K": -99}, "c": {"300 K": 19, "600 K": 39, "900 K": 48}}, "undoped_conductivity_over_relaxation_time_1e18_per_ohm_m_s": {"300 K": 13, "600 K": 18, "900 K": 24}, "undoped_conductivity_over_relaxation_time_by_axis_1e18_per_ohm_m_s": {"a": {"300 K": 17, "600 K": 23, "900 K": 31}, "c": {"300 K": 5.4, "600 K": 7.5, "900 K": 10}}, "undoped_carriers_of_each_sign_per_cm3": {"300 K": 7e+19, "600 K": 1e+20, "900 K": 1.5e+20}, "fermi_level_above_the_conduction_band_bottom_eV": {"300 K": [0.05, 0.06, 0.09, 0.35], "600 K": [0.05, 0.05, 0.09, 0.35], "900 K": [0.04, 0.04, 0.08, 0.34]}, "conductivity_mass_in_electron_masses": {"300 K": [0.25, 0.25, 0.25, 0.28], "600 K": [0.25, 0.25, 0.26, 0.28], "900 K": [0.26, 0.26, 0.27, 0.29]}, "seebeck_mass_in_electron_masses": {"300 K": [0.96, 0.96, 0.97, 1.0], "600 K": [0.97, 0.97, 0.98, 1.0], "900 K": [0.98, 0.98, 0.99, 1.0]}, "highest_power_factor_over_relaxation_time_1e10_W_per_m_K2_s": {"300 K": 11, "600 K": 38, "900 K": 71}, "doping_at_that_power_factor_per_cm3": {"300 K": 3e+20, "600 K": 6e+20, "900 K": 9e+20}, "seebeck_coefficient_at_that_power_factor_microvolt_per_K": {"300 K": -54, "600 K": -78, "900 K": -90}, "with_a_coefficient_of_at_least_100_microvolt_per_K": {"highest_power_factor_over_relaxation_time_1e10_W_per_m_K2_s": {"900 K": 70}, "doping_at_that_power_factor_per_cm3": {"900 K": 7e+20}, "seebeck_coefficient_at_that_power_factor_microvolt_per_K": {"900 K": -100}}, "overlap_of_these_bands_eV": 0.22}, "ground_state": {"method": "r²SCAN", "program": "dft", "energy_above_hull_meV_per_atom": 0, "magnetic_order": "none"}, "notes_on_the_results": {"notes": ["The undoped crystal's own electrons and holes change the coefficient by 10 μV/K or more up to 10²⁰ per cm³ at 300 K, up to 10²⁰ at 600 K and up to 10²⁰ at 900 K, and the second set's often at heavier doping and lower temperature too. Those values hang on the overlap, and on giving electrons and holes the same relaxation time. r²SCAN can close a real gap. HSE06 gives these bands no gap.", "The bands have an overlap of 0.22 eV, against an overlap of 0.15 eV without spin–orbit coupling. A narrow gap or an overlap can change much with the method, and these results with it.", "Within 0.3 eV of their bottom, the conduction bands have minima at M (3 valleys). Valleys with a barrier of under 15 meV between them count as one.", "If the real crystal has a gap, even HSE06 may leave it too narrow or closed, since the structure was relaxed without one, which can move the bonds that set it.", "The undoped values hang on the overlap, and the coefficient above all on the assumption that electrons and holes have the same relaxation time.", "The highest power factor is sought among the dopings of 10¹⁷ to 10²¹ per cm³ that give the coefficient the carriers' own sign, and leave the Fermi level within 0.5 eV of the overlap. At 300, 600 and 900 K its coefficient is under 100 μV/K in size, so the carriers' own conduction of heat would leave a poor thermoelectric.", "The remaining notes are on the crystal's structure and ground state.", "Learned potentials relaxed some other structures of this formula and put them higher, and DFT didn't calculate them, so one may still be lower.", "The ground state's bands, in r²SCAN, touch or overlap only slightly, and that functional can close a real gap."]}, "run_times": {"this_property": ["r²SCAN+SOC single point with band energies, 4 runs (5 atoms, 576 k-points): from 10 s (bands at 131 k-points) to 21 s (bands at 254 k-points) on 16 vCPUs (AMD EPYC), summing to 60 s.", "BoltzTraP2, band interpolation and Boltzmann transport (5 atoms, 5 bands, 647 irreducible k-points): 38 s on 4 vCPUs (AMD EPYC).", "BoltzTraP2, band interpolation and search for valleys (5 atoms, 5 bands, 647 irreducible k-points): 34 s on 4 vCPUs (AMD EPYC).", "Together these used 21 vCPU-minutes."]}}